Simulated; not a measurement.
{"series": "The hops that limit the travel of guests between the sites in fluorite-type CaF2, at the charge 0", "what_changes": "the guest", "about": "These values are gathered from the members' own records, and the series may have further members that aren't given here. A pair of members is compared in the methods that have both. The methods disagree on it if two put it in opposite orders, each by more than any stated margin, and it's otherwise too close to tell if one is within that margin. Signs are counted likewise. A percentage is null where the mean size is within the margin. Agreement between methods doesn't show that they're right.", "quantities": [{"quantity": "the migration volume, in Å³", "methods_and_checks": ["Plane-wave PAW DFT, from supercells' stresses, with each method on its own lattice. This kind missed its check against measurements. The main methods missed five measured migration volumes, all small, by 93% of their mean size on average. Only one was in a host with a gap, germanium, where r²SCAN has the right sign but over twice the size. No saddle's anisotropy was checked. A migration volume can depend on the supercell's size, mostly in oxides and Ge. In r²SCAN a larger supercell changed 13 of 77 migration volumes by over 10% and 0.5 Å³, with a median of 19% among those. Ten of them were among the 32 in oxides, and two among the five in Ge."], "members": [{"member": "an interstitial Ag", "r²SCAN": -0.1, "HSE06": 1.1, "PBEsol": 0.5}, {"member": "an interstitial Ar", "note": "The atom that moves most is F.", "r²SCAN": 3.3, "HSE06": 3.6, "PBEsol": 3.4}, {"member": "an interstitial Ge", "note": "The atom that moves most is F.", "r²SCAN": -1.3, "HSE06": 0.0, "PBEsol": -1.5}, {"member": "an interstitial He", "HSE06": 7.4, "PBEsol": 6.7}, {"member": "an interstitial Ni", "r²SCAN": -9.1, "HSE06": -10.7, "PBEsol": -9.3}, {"member": "an interstitial O", "note": "In its lowest form the added O has taken a site of F, and the atom between the sites is the F that it ousted.", "HSE06": 5.9, "PBEsol": 6.1}, {"member": "an interstitial Pt", "r²SCAN": -0.9}, {"member": "an interstitial Si", "note": "The atom that moves most is F."}, {"member": "an interstitial Sn", "r²SCAN": 6.7, "PBEsol": 5.4, "DD-r²SCAN": 6.9}, {"member": "an interstitial Zn", "r²SCAN": 1.0, "HSE06": 3.5}]}]}